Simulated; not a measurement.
{"material": "amorphous SiO₂/largely crystalline HfO₂ with an oxide layer of 75% C and 25% Al", "family": "dipole layers between amorphous silica and largely crystalline hafnia", "design": {"dopant": "C", "codopant": "Al", "share": 25}, "added_cations_1e14_per_cm2": {"Al": 1.81, "C": 5.44}, "method": "Learned potentials made this structure. NEP89 quenched the two films, and PET-MAD relaxed them, and then, with every mass set to 25 u, melted the middle of the stack at 5000 K, held it at 3200 K for 4.5 ps, cooled it to 1400 K in 9 ps and then to 100 K, and relaxed it. r²SCAN at 500 eV (PAW, Γ point, dipole correction) then relaxed it for up to 12 steps, towards 0.12 eV/Å. Atoms tagged 0 stayed where the potentials put them, and those tagged 2 moved as one body. The undoped stacks' and crystalline oxides' values were calculated beforehand in the DFT code, with the same PAW files. A threshold shift is the vacuum step of a blank, which is the same stack with a layer of HfO₂, less this stack's. In trials with C alone, no chain of bonds joined the silica to the hafnia in 12 of 16 cells. The shift of such a cell is that of two separate faces with the oxide between them, and not of a bonded gate stack. About half of the carbon was free CO₂.", "check_against_measurements": "This method missed its check: for six elements, differences between mean shifts were 0.32 V off, where 0.25 was allowed and predicting no change gives 0.44. That supports a large change's direction, and not its size. The other quantities are unchecked. Measured with Al alone, in other stacks: +40 mV for each 10¹⁴/cm² (Suarez-Segovia et al., IEEE Electron Device Letters), and +0.12 V for 0.56 nm of its oxide (Zheng et al., IEEE Transactions on Electron Devices, 2022). No measured shift was compared for C.", "limits": "There is no silicon channel, gate metal or fixed charge, and the layer was put at the interface by hand. The potentials have no explicit long-range electrostatics. PET-MAD's energies favour large dipoles more than r²SCAN's do, so it probably exaggerates differences between layers. The slab's free faces can set its gap. The melt's height is fixed by an assumed volume for each oxide, which the added thickness mostly repeats.", "note": "This is one small glass. Its step scatters from glass to glass by 0.6 to 1.2 V, depending on the layer, so only the mean of many is a prediction. A state's shares are as the DFT code divides it among the atoms, and another division would give other shares.", "zero_of_the_shifts": "The blank only adds HfO₂ to HfO₂, which should shift nothing, yet its vacuum step lies 0.26 ± 0.05 V from that of the stack with no layer, for an unknown cause. So the zero of these shifts is unsure by about that much, and those from the blank were mostly more negative than the measured ones.", "threshold_shift_of_all_cells_V": {"mean": -0.354, "standard_error": 0.119, "cells": 121, "mean_from_the_stack_with_no_layer": -0.088}, "r2SCAN": {"vacuum_step_hafnia_less_silica_eV": -1.31, "slab_gap_eV": 4.078, "highest_filled_state_shares": {"O": 0.95, "Si": 0.0, "Hf": 0.05, "C": 0.0, "Al": 0.0}, "lowest_empty_state_shares": {"O": 0.43, "Si": 0.0, "Hf": 0.56, "C": 0.0, "Al": 0.0}, "threshold_shift_V": -0.365, "largest_force_left_eV_per_angstrom": 0.904, "dopants": {"Al": {"effective_coordination_number": 3.45, "oxygen_bond_angstrom": 1.727, "share_of_its_oxygens_on_Si": 0.43, "share_of_its_oxygens_on_Hf": 0.57}, "C": {"effective_coordination_number": 2.21, "oxygen_bond_angstrom": 1.198, "share_of_its_oxygens_on_Si": 0.0, "share_of_its_oxygens_on_Hf": 0.36}}, "Si_O_Si_bridges": 45, "oxygens_on_one_Si": 6, "O_O_bonds": 0}, "structure_from_the_learned_potentials": {"cell_angstrom": [10.5, 10.5, 30.0], "elements": "O O O Si O O O Si Si Si O O O O Si O O O O O O O O O O Si Si O O O Si Si O Si O O Si O O O Si Si Si O Si O O Si O O O O O O O O Si O Si O O Si Si O Si O Si Si O Si O O O Hf O O Hf O O Hf O O O Hf O O Hf Hf Hf O O Hf Hf O O O Hf Hf O O O O O O O Hf O Hf Hf Hf O O O O O O O Hf O O Hf O O Hf O Hf O O O Hf Hf O Hf O O O O O O O O Hf Hf O O C O O O O O O Al C C O Al O O O O C C C O O O", "tags": "10011101101011011000001010011010111000100000101001110010001011000011011122122111111212222111221121222212211112121222111122112111111121211222212111111111111111111111111", "positions_angstrom": [[6.306, 9.051, 12.814], [8.244, 7.063, 5.144], [1.873, 1.411, 6.963], [2.165, 4.685, 13.081], [1.041, 5.726, 12.494], [1.801, 6.304, 10.25], [1.326, 9.439, 7.232], [7.696, 6.34, 10.845], [9.852, 2.669, 9.582], [7.905, 9.722, 8.439], [6.86, 1.016, 11.962], [9.821, 8.393, 6.422], [7.049, 7.825, 10.743], [1.912, 4.726, 14.666], [4.308, 3.884, 6.352], [8.839, 9.766, 12.134], [6.068, 2.374, 9.724], [9.495, 9.501, 8.769], [7.973, 9.884, 5.228], [5.726, 4.216, 5.629], [7.394, 2.097, 5.496], [3.8, 10.243, 7.457], [7.764, 0.112, 14.378], [7.485, 3.846, 7.545], [7.391, 5.792, 9.339], [7.238, 3.66, 5.932], [0.405, 1.994, 6.712], [0.689, 2.497, 10.452], [9.35, 6.387, 11.066], [1.698, 5.361, 7.699], [4.915, 5.453, 11.63], [2.68, 9.256, 8.08], [2.999, 1.408, 11.428], [10.418, 9.608, 12.526], [8.619, 1.88, 10.242], [7.784, 0.582, 7.558], [1.443, 4.853, 6.168], [3.001, 4.612, 5.658], [1.626, 3.143, 12.745], [8.394, 4.509, 5.154], [8.338, 4.94, 8.403], [3.43, 1.327, 7.352], [1.965, 6.646, 8.638], [0.536, 7.417, 8.695], [5.676, 8.388, 11.451], [4.382, 4.26, 7.956], [9.413, 4.209, 9.377], [0.031, 8.687, 7.824], [7.431, 8.528, 7.4], [2.37, 9.784, 9.558], [6.9, 3.269, 14.707], [4.683, 7.074, 11.524], [0.649, 3.451, 6.075], [0.347, 5.81, 5.365], [7.096, 10.285, 9.716], [4.195, 2.248, 6.265], [9.213, 5.822, 5.68], [9.158, 5.789, 7.307], [7.128, 1.294, 10.378], [9.852, 1.128, 5.832], [4.569, 4.378, 10.418], [1.486, 1.874, 11.726], [8.248, 0.815, 6.004], [3.086, 7.684, 8.019], [8.273, 8.459, 5.985], [10.147, 2.132, 8.108], [0.51, 6.701, 11.308], [4.756, 3.264, 9.258], [3.798, 1.894, 8.824], [7.43, 10.233, 12.838], [0.542, 8.287, 11.77], [6.603, 5.429, 11.765], [9.145, 0.978, 22.581], [5.222, 9.814, 23.281], [10.052, 9.833, 20.529], [3.948, 2.672, 24.479], [5.421, 6.135, 22.969], [6.584, 2.42, 17.913], [1.715, 6.83, 21.126], [4.693, 6.455, 18.198], [4.664, 6.137, 20.678], [9.508, 4.928, 16.039], [9.281, 10.449, 17.35], [2.841, 7.697, 24.225], [2.009, 1.251, 18.925], [1.053, 4.348, 22.786], [5.315, 2.602, 22.939], [7.775, 0.935, 24.117], [0.384, 6.344, 22.769], [9.898, 4.518, 18.716], [1.916, 4.335, 19.655], [0.77, 2.744, 18.955], [2.601, 4.35, 24.088], [3.402, 9.652, 24.674], [8.891, 3.692, 22.228], [4.584, 4.562, 18.519], [10.483, 2.546, 23.046], [2.551, 1.056, 20.801], [6.02, 8.083, 23.77], [6.87, 5.922, 24.466], [3.807, 4.255, 22.443], [6.335, 4.32, 22.562], [1.148, 3.18, 17.098], [8.735, 9.456, 24.079], [1.147, 8.292, 23.316], [0.427, 3.673, 15.427], [7.677, 5.624, 19.417], [8.493, 7.249, 20.408], [3.828, 4.267, 20.297], [7.996, 7.556, 23.64], [9.316, 2.133, 19.467], [9.144, 2.605, 24.598], [7.661, 8.917, 19.592], [1.47, 2.68, 24.651], [1.571, 6.106, 24.53], [1.125, 0.689, 23.11], [5.173, 9.393, 21.216], [0.968, 6.11, 19.454], [6.739, 0.714, 19.38], [9.891, 5.72, 20.928], [10.232, 9.785, 22.517], [3.875, 7.725, 22.567], [6.821, 2.856, 20.103], [8.578, 3.97, 20.26], [6.159, 10.492, 24.856], [8.713, 5.843, 17.546], [9.442, 7.877, 22.147], [0.971, 2.26, 21.119], [4.71, 6.649, 16.16], [3.531, 8.026, 20.574], [9.461, 0.181, 15.368], [9.815, 7.147, 18.623], [7.907, 4.248, 23.964], [2.395, 9.594, 20.755], [6.438, 0.873, 22.552], [7.178, 6.873, 21.887], [2.744, 6.922, 18.742], [6.669, 2.687, 24.447], [9.3, 5.981, 23.976], [3.825, 0.875, 22.603], [4.026, 5.963, 24.488], [8.866, 0.146, 19.213], [2.7, 1.071, 24.249], [6.515, 6.322, 14.84], [8.878, 6.993, 13.68], [3.444, 0.849, 14.636], [3.993, 10.432, 14.194], [4.974, 8.354, 18.953], [3.634, 10.128, 17.223], [3.739, 4.977, 12.69], [4.157, 2.35, 20.64], [0.689, 0.52, 12.19], [3.543, 0.118, 10.47], [7.781, 3.598, 14.038], [6.654, 2.085, 19.062], [10.103, 1.927, 14.98], [6.016, 9.539, 19.731], [4.827, 9.558, 10.757], [8.82, 7.594, 15.92], [6.661, 6.307, 17.109], [10.468, 9.477, 14.155], [5.97, 6.427, 15.909], [2.537, 9.822, 17.034], [8.807, 7.254, 14.79], [1.449, 9.484, 16.808], [8.694, 3.913, 13.388], [2.869, 1.746, 15.096]]}, "structure_after_r2SCAN": {"cell_angstrom": [10.5, 10.5, 30.0], "elements": "O O O Si O O O Si Si Si O O O O Si O O O O O O O O O O Si Si O O O Si Si O Si O O Si O O O Si Si Si O Si O O Si O O O O O O O O Si O Si O O Si Si O Si O Si Si O Si O O O Hf O O Hf O O Hf O O O Hf O O Hf Hf Hf O O Hf Hf O O O Hf Hf O O O O O O O Hf O Hf Hf Hf O O O O O O O Hf O O Hf O O Hf O Hf O O O Hf Hf O Hf O O O O O O O O Hf Hf O O C O O O O O O Al C C O Al O O O O C C C O O O", "tags": "10011101101011011000001010011010111000100000101001110010001011000011011122122111111212222111221121222212211112121222111122112111111121211222212111111111111111111111111", "positions_angstrom": [[6.352, 9.004, 12.936], [8.244, 7.063, 5.144], [1.873, 1.411, 6.963], [2.197, 4.572, 13.125], [1.11, 5.589, 12.453], [1.816, 6.281, 10.237], [1.326, 9.439, 7.232], [7.727, 6.261, 10.897], [9.841, 2.642, 9.592], [7.905, 9.722, 8.439], [6.92, 0.945, 11.991], [9.821, 8.393, 6.422], [7.073, 7.741, 10.888], [1.886, 4.692, 14.698], [4.308, 3.884, 6.352], [8.86, 9.662, 12.159], [6.056, 2.334, 9.772], [9.495, 9.501, 8.769], [7.973, 9.884, 5.228], [5.726, 4.216, 5.629], [7.394, 2.097, 5.496], [3.8, 10.243, 7.457], [7.883, 0.072, 14.422], [7.485, 3.846, 7.545], [7.423, 5.808, 9.359], [7.238, 3.66, 5.932], [0.405, 1.994, 6.712], [0.65, 2.468, 10.518], [9.377, 6.304, 11.128], [1.698, 5.361, 7.699], [4.956, 5.334, 11.698], [2.68, 9.256, 8.08], [2.984, 1.341, 11.424], [10.436, 9.509, 12.548], [8.609, 1.83, 10.226], [7.784, 0.582, 7.558], [1.443, 4.853, 6.168], [3.001, 4.612, 5.658], [1.652, 3.015, 12.841], [8.394, 4.509, 5.154], [8.338, 4.94, 8.403], [3.43, 1.327, 7.352], [1.965, 6.646, 8.638], [0.536, 7.417, 8.695], [5.71, 8.288, 11.611], [4.382, 4.26, 7.956], [9.398, 4.184, 9.385], [0.031, 8.687, 7.824], [7.431, 8.528, 7.4], [2.389, 9.736, 9.578], [6.689, 3.385, 14.139], [4.742, 6.959, 11.715], [0.649, 3.451, 6.075], [0.347, 5.81, 5.365], [7.062, 10.238, 9.715], [4.195, 2.248, 6.265], [9.213, 5.822, 5.68], [9.158, 5.789, 7.307], [7.123, 1.242, 10.4], [9.852, 1.128, 5.832], [4.579, 4.346, 10.426], [1.472, 1.795, 11.755], [8.248, 0.815, 6.004], [3.086, 7.684, 8.019], [8.273, 8.459, 5.985], [10.147, 2.132, 8.108], [0.544, 6.611, 11.327], [4.753, 3.233, 9.258], [3.798, 1.894, 8.824], [7.487, 10.18, 12.9], [0.579, 8.191, 11.801], [6.654, 5.291, 11.779], [9.133, 0.922, 22.672], [5.21, 9.759, 23.372], [10.124, 9.824, 20.623], [3.936, 2.616, 24.57], [5.409, 6.079, 23.06], [6.066, 2.138, 18.015], [1.742, 6.781, 21.214], [4.648, 6.514, 18.042], [4.698, 6.083, 20.91], [9.496, 4.808, 16.143], [9.319, 10.329, 17.421], [2.829, 7.642, 24.316], [2.268, 1.316, 18.958], [1.041, 4.292, 22.877], [5.303, 2.546, 23.03], [7.763, 0.879, 24.208], [0.372, 6.288, 22.86], [10.039, 4.473, 18.803], [2.051, 4.298, 19.691], [0.908, 2.711, 18.998], [2.589, 4.295, 24.179], [3.39, 9.597, 24.765], [8.88, 3.612, 22.293], [4.7, 4.698, 18.586], [10.471, 2.49, 23.137], [2.683, 1.029, 20.852], [6.008, 8.028, 23.861], [6.858, 5.867, 24.557], [3.795, 4.199, 22.534], [6.324, 4.265, 22.653], [1.15, 3.059, 17.082], [8.723, 9.4, 24.17], [1.135, 8.237, 23.407], [0.402, 3.599, 15.44], [7.759, 5.506, 19.454], [8.502, 7.132, 20.517], [3.961, 4.269, 20.37], [7.984, 7.501, 23.731], [9.447, 2.056, 19.471], [9.132, 2.549, 24.689], [7.736, 8.828, 19.712], [1.458, 2.625, 24.742], [1.56, 6.05, 24.621], [1.113, 0.633, 23.201], [5.227, 9.294, 21.288], [1.013, 6.046, 19.554], [6.82, 0.602, 19.486], [9.921, 5.643, 21.024], [10.22, 9.729, 22.608], [3.863, 7.669, 22.658], [6.944, 2.798, 19.994], [8.667, 3.846, 20.299], [6.147, 10.436, 24.947], [8.78, 5.807, 17.636], [9.434, 7.827, 22.225], [1.077, 2.189, 21.175], [4.879, 6.651, 16.022], [3.574, 7.943, 20.655], [9.576, 0.076, 15.438], [9.872, 7.093, 18.73], [7.895, 4.193, 24.055], [2.51, 9.569, 20.759], [6.426, 0.818, 22.643], [7.194, 6.779, 21.981], [2.765, 6.889, 18.79], [6.657, 2.632, 24.538], [9.288, 5.925, 24.067], [3.813, 0.82, 22.694], [4.014, 5.907, 24.579], [8.927, 0.066, 19.284], [2.688, 1.015, 24.34], [6.783, 6.36, 14.85], [9.334, 6.728, 13.85], [4.286, 1.585, 14.659], [4.664, 11.142, 14.104], [5.061, 8.247, 19.006], [3.763, 10.216, 16.963], [3.785, 4.81, 12.746], [4.323, 2.36, 20.793], [0.701, 0.421, 12.191], [3.519, -0.046, 10.617], [7.763, 3.603, 13.764], [6.546, 1.931, 19.101], [10.157, 1.828, 15.0], [6.088, 9.438, 19.812], [4.812, 9.421, 10.912], [9.13, 7.522, 16.022], [6.764, 6.348, 17.119], [10.511, 9.366, 14.168], [6.168, 6.451, 15.883], [2.625, 10.296, 16.762], [9.197, 7.115, 14.917], [1.486, 10.335, 16.505], [8.856, 3.81, 13.399], [3.877, 2.509, 15.224]]}, "run_times": ["melt and quench of 2 cells with the learned potential PET-MAD, 64 runs (167 atoms): 2,160 to 5,905 s each on 4 vCPUs (AMD EPYC, Intel Xeon).", "r²SCAN relaxation, 125 runs (167 atoms): 148 to 845 s each on 16 vCPUs (AMD EPYC, Intel Xeon).", "HSE06 single point, 4 runs (167 atoms): 375 to 515 s each on 16 vCPUs (AMD EPYC)."]}